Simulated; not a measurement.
{"formula": "TaPt6Cu5", "space_group": "Cmmm", "property": "electric field gradients and quadrupole couplings", "method": {"name": "r²SCAN", "program": "dft", "known_error": "These runs use's own PAW data, which differ from the ground state's."}, "notes": ["The gradients are for atoms at rest. Vzz is the tensor's principal value of largest size. A coupling is the size of eQVzz/h, for the isotope's tabulated quadrupole moment Q (Stone, IAEA, INDC(NDS)-0833, 2021). A site's number counts its element's sites in the structure's order.", "Spin–orbit coupling is left out, which can move the gradients at and beside Ta and Pt. In our tests it moved some heavy elements' by next to nothing, and Bi's in Bi₂Se₃ by over half."], "caution": "Some of these results are doubtful; see the notes after them.", "structure": {"cell": {"a": 3.938, "b": 11.759, "c": 7.227}, "sites": [["Ta", "2a", 0, 0, 0], ["Pt", "4l", 0, 0.5, 0.2471], ["Pt", "8n", 0, 0.1672, 0.2532], ["Cu", "2d", 0, 0, 0.5], ["Cu", "4i", 0, 0.3296, 0], ["Cu", "4j", 0, 0.3367, 0.5]], "relaxed_in": "r²SCAN", "starting_structure": "a calculated one from the Alexandria database"}, "values": {"sites": {"Ta": {"Vzz_1e21_V_per_m2": -12.5, "asymmetry": 0.27, "isotope": "181Ta", "quadrupole_coupling_size_MHz": 956, "highest_NQR_line_MHz": 203}, "Pt1": {"Vzz_1e21_V_per_m2": 16.2, "asymmetry": 0.39, "Vzz_axis": "along c"}, "Pt2": {"Vzz_1e21_V_per_m2": 12.7, "asymmetry": 0.16, "Vzz_axis": "at 66° to its shortest bond (to Cu)"}, "Cu1": {"Vzz_1e21_V_per_m2": 1.79, "asymmetry": 0.29, "isotope": "63Cu", "quadrupole_coupling_size_MHz": 9.52, "highest_NQR_line_MHz": 4.83}, "Cu2": {"Vzz_1e21_V_per_m2": -2.36, "asymmetry": 0.14, "isotope": "63Cu", "quadrupole_coupling_size_MHz": 12.6, "highest_NQR_line_MHz": 6.3}, "Cu3": {"Vzz_1e21_V_per_m2": -1.07, "asymmetry": 0.93, "isotope": "63Cu", "quadrupole_coupling_size_MHz": 5.67, "highest_NQR_line_MHz": 3.22}}}, "ground_state": {"method": "r²SCAN", "program": "dft", "energy_above_hull_meV_per_atom": 0, "magnetic_order": "none"}, "notes_on_the_results": {"notes": ["By Löwdin's projections in the DFT code, Pt1's d orbitals hold 9.03 electrons, and dxy + dx²−y² − (dxz + dyz)/2 − dz² is −0.02, with z along the axis of Vzz; Pt2's d orbitals hold 9.10 electrons, and dxy + dx²−y² − (dxz + dyz)/2 − dz² is +0.01, with z along the axis of Vzz. These counts move charge from anions to cations, so they compare only between sites with like neighbours, and to about 0.03 electron. A positive imbalance makes Vzz more positive, but uneven p orbitals, which aren't counted, often outweigh it.", "The gradient at Pt1 and Pt2 is what is left of large parts that cancel.", "At Ta, Cu1, Cu2 and Cu3, a coarser mesh of k-points may change the gradient by up to a quarter, or by 0.04 × 10²¹ V/m² where it is small.", "We haven't compared a gradient at Pt1 and Pt2 with measurement, so the known error doesn't cover it.", "Where the asymmetry is near 1, Vzz's sign and axis say little."]}, "run_times": {"this_property": ["r²SCAN single point with electric field gradients (12 atoms, 1,152 k-points): 2.1 min on 4 vCPUs (Intel Xeon).", "r²SCAN single point with electric field gradients on a coarser k-mesh as a check (12 atoms, 540 k-points): 77 s on 4 vCPUs (Intel Xeon).", "r²SCAN single point (12 atoms, 540 k-points): 65 s on 4 vCPUs (AMD EPYC).", "Together these used 18 vCPU-minutes."]}}